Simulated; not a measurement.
{"formula": "Hf2ON2", "space_group": "P1", "property": "effective masses", "method": {"name": "r²SCAN without spin–orbit coupling or phonons, as the bare bands' conductivity masses, averaged over each edge's carriers at 300 K", "program": "The DFT code and BoltzTraP2 26.3.1", "known_error": "In our tests against HSE06 with spin–orbit coupling, r²SCAN's mean masses were 8% off for the electrons of 12 semiconductors and 13% off for the holes of nine, which were mostly too light."}, "notes": ["A carrier's mass is the harmonic mean over directions.", "The distance to the next band is the least at one k-point, among the states within 0.1 eV of the edge.", "Coordinates of k are in the reciprocal axes of the conventional cell.", "The remaining notes are on the crystal's structure and ground state.", "The gap in r²SCAN is typically 20 to 30% too narrow, by our tests."], "caution": "The crystal's structure or ground state is in some doubt; see the notes after the results.", "values": {"electron_mass_mₑ": 0.59, "electron_masses_by_direction_mₑ": {"at 6° from the normal to the bc plane": 0.37, "at 3° from b": 0.69, "at 7° from the normal to the ab plane": 1.1}, "electron_density_of_states_mass_mₑ": 0.62, "effective_density_of_conduction_states_at_300_K_per_cm3": 1.2e+19, "conduction_bottom_at": "zone-boundary point k = (0, 0, 0.5)", "distance_to_the_next_conduction_band_eV": 1.37, "hole_mass_mₑ": 1.6, "hole_masses_by_direction_mₑ": {"at 4° from the normal to the ab plane": 1.1, "at 6° from b": 1.4, "at 5° from a": 5.7}, "hole_density_of_states_mass_mₑ": 2.4, "effective_density_of_valence_states_at_300_K_per_cm3": 9e+19, "valence_top_at": "Γ", "distance_to_the_next_valence_band_eV": 0.21}, "structure": {"cell": {"a": 5.388, "b": 6.442, "c": 6.98, "alpha": 76.74, "beta": 89.69, "gamma": 89.96}, "sites": [["Hf", "1a", 0, 0, 0], ["Hf", "1a", 0.0111, 0.4998, -0.0018], ["Hf", "1a", 0.0634, 0.6369, 0.4534], ["Hf", "1a", 0.0675, 0.1341, 0.4571], ["Hf", "1a", 0.4953, 0.9512, 0.1951], ["Hf", "1a", 0.5134, 0.4507, 0.191], ["Hf", "1a", 0.5733, 0.8139, 0.7432], ["Hf", "1a", 0.6089, 0.3218, 0.7158], ["O", "1a", 0.3228, 0.3772, 0.4931], ["O", "1a", 0.3526, 0.0428, 0.8511], ["O", "1a", 0.3565, 0.5305, 0.8466], ["O", "1a", 0.8513, 0.9175, 0.3378], ["N", "1a", 0.2242, 0.7083, 0.1564], ["N", "1a", 0.2257, 0.2119, 0.1605], ["N", "1a", 0.3409, 0.8768, 0.4857], ["N", "1a", 0.7223, 0.7373, 0.0413], ["N", "1a", 0.7289, 0.2456, 0.0271], ["N", "1a", 0.82, 0.4028, 0.3766], ["N", "1a", 0.8445, 0.0607, 0.7147], ["N", "1a", 0.8471, 0.5818, 0.7126]], "relaxed_in": "r²SCAN", "starting_structure": "a calculated one from the Materials Project"}, "ground_state": {"method": "r²SCAN", "program": "dft", "energy_above_hull_meV_per_atom": 72, "magnetic_order": "none"}, "notes_on_the_results": {"notes": ["The remaining notes are on the crystal's structure and ground state.", "The crystal lies 72 meV per atom above another structure of this formula, one from the Materials Project in space group P1 too but with its atoms arranged differently."]}, "run_times": {"this_property": ["r²SCAN single point with band energies, 5 runs (20 atoms, 48 k-points): from 28 s (bands at 122 k-points) to 3.8 min (bands at 320 k-points) on 16 vCPUs, summing to 7.8 min.", "BoltzTraP2, band interpolation and Boltzmann transport (20 atoms, 3 bands, 633 irreducible k-points): 9 s on 4 vCPUs (Intel Xeon).", "Together these used 2.1 vCPU-hours."]}}